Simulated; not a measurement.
{"formula": "UCu2Ge2", "space_group": "I4/mmm", "property": "Bader charges", "method": {"name": "r²SCAN, with Bader's analysis of the density", "program": "our DFT code", "known_error": "In our tests on over 100 crystals, our DFT code's and VASP's mean charges of an element differed by 0.01 e in the median, and by about 0.3 e at most, in perchlorates, where our DFT code's match a calculation with all the electrons."}, "notes": ["A Bader charge is not an oxidation state: in a salt it's usually smaller, and in an alloy it also counts how the atoms share the space.", "Our own script averages the atoms' charges, and gives any maximum of the density on a bond between two like atoms of a non-metal or metalloid to those atoms.", "Electrons between the atoms, as in an electride, count as an atom's unless the density has a maximum there.", "The values leave out spin–orbit coupling.", "The remaining notes are on the crystal's structure and ground state.", "A partly filled 5f shell has several states in r²SCAN, and a calculation can end in one that is up to 0.1 eV per atom above the lowest, with another gap and another ranking of the magnetic orders. In our tests, r²SCAN's volumes for metals with moments on uranium ran from 4% too small to 7% too large.", "DFT can miss strong correlation in the 5f bands of uranium, so the real states at the Fermi level may be quite different.", "r²SCAN can give a metal moments that are too large, or that the real one lacks, and can choose the wrong order."], "caution": "The crystal's structure or ground state is in some doubt; see the notes after the results.", "structure": {"cell": {"a": 4.085, "c": 10.253}, "sites": [["U", "2a", 0, 0, 0], ["Cu", "4d", 0, 0.5, 0.25], ["Ge", "4e", 0, 0, 0.3785]], "relaxed_in": "r²SCAN", "starting_structure": "a calculated one from the Materials Project"}, "values": {"mean_charges_e": {"U": 1.52, "Cu": -0.14, "Ge": -0.62}, "mean_basin_volumes_Å3": {"U": 21.7, "Cu": 13.6, "Ge": 18.3}}, "ground_state": {"method": "r²SCAN", "program": "our DFT code", "energy_above_hull_meV_per_atom": 0, "magnetic_order": "antiferromagnetic"}, "notes_on_the_results": {"notes": ["The remaining notes are on the crystal's structure and ground state.", "The ground state's moments on uranium are the spins alone, without the orbital moments that spin–orbit coupling brings. The real moments on uranium, and their order, may be quite different, and in many such metals they vanish.", "In its magnetic order, a distortion strains the crystal by up to 1.2% and shifts atoms by up to 0.01 Å, which is averaged out in the structure that is given."]}, "run_times": {"this_property": ["Our DFT code, r²SCAN single point with Bader charges (20 atoms, 288 k-points, spin-polarised): 6.4 min on 16 vCPUs (AMD EPYC)."]}}